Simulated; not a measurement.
{"formula": "Mg3ZnO4", "space_group": "Pm-3m", "property": "point defect", "of": {"defect": "interstitial Mg"}, "method": {"name": "DD-RSH-CAM supercell at one k-point, with the atoms held where r²SCAN left them after a search in PBEsol, and corrected for its size", "program": "VASP 6.6.1, with our DFT code for the band gap and the permittivities, and pydefect 0.10.1 for the correction", "known_error": "This sort of defect wasn't checked systematically, but donors' levels deeper than 0.1 eV were 0.4 eV from measured ones on average, and anion vacancies' 0.2 eV."}, "notes": ["Charges from +2 to 0 were calculated, in a supercell of 96 atoms whose images lie 10.3 Å apart. There, at one mean-value k-point, away from Γ, VASP relaxed six defect structures with PBEsol, and then, with r²SCAN, the best at each charge that the defect held. A relaxation stops, often at its first step in the second functional, once it is predicted to gain under 4 meV more in the first or 8 meV in the second, and that gain is counted. One that runs out of steps may have up to 50 meV left. The size correction (after Kumagai and Oba) uses a static permittivity of 12.3.", "Only its likeliest places were calculated, so a lower one may have been missed. Only the nearest neighbours are listed, so longer bonds may be left out.", "In our tests on nine oxides of Zn, Cd or main-group metals, DD-RSH-CAM's gap was always wider than the measured one, by 0.7 eV on average. So this gap may be too wide, and levels may lie nearer one edge or both than is given.", "The remaining notes are on the crystal's structure and ground state.", "The gap in r²SCAN is typically 20 to 30% too narrow, by our tests."], "caution": "Some of these results are doubtful; see the notes after them.", "structure": {"cell": {"a": 4.223}, "sites": [["Mg", "3c", 0, 0.5, 0.5], ["Zn", "1a", 0, 0, 0], ["O", "1b", 0.5, 0.5, 0.5], ["O", "3d", 0.5, 0, 0]], "relaxed_in": "r²SCAN", "starting_structure": "a calculated one from the Materials Project"}, "values": {"host_band_gap_eV": 6.17, "stable_charges": null, "transition_levels": [{"charges": "+2/0", "above_valence_band_eV": null, "below_conduction_band_eV": null}]}, "ground_state": {"method": "r²SCAN", "program": "our DFT code", "energy_above_hull_meV_per_atom": 22, "magnetic_order": "none"}, "notes_on_the_results": {"notes": ["VASP then ran DD-RSH-CAM on three of the defect's structures and on the perfect cell, with the atoms held. Those are the states that were stable in r²SCAN or might become so, and the hybrid hasn't tested any other charge. The valence-band top is the perfect cell's highest level, moved by r²SCAN's step from its k-point to the true top, and the gap of 6.2 eV is DD-RSH-CAM's by our DFT code. DD-RSH-CAM's share of exact exchange falls from 100% at short range to 29% at long range, which is the inverse of the crystal's electronic permittivity, and is half way between at 0.3 Å.", "A carrier that is widely spread in r²SCAN isn't shown to be localised in the hybrid. In so small a cell its exchange with itself and the size correction then make its level too deep, so that isn't settled.", "As the Fermi level rises through the gap, the defect's charge seems to go from +2 to 0. (+2/0) isn't settled, and came out 5.75 eV above the valence-band top and 0.42 eV below the conduction-band bottom. It takes more than one electron at once, but there the charge +1 lies 0.08 eV higher, so near that a negative U isn't shown. No negative state was found to be stable in the gap.", "Counting from the valence-band top, the study from r²SCAN's energies, in HSE06's gap of 4.2 eV, has (+2/+1) not settled; (+1/0) not settled. Not all of that study's levels are settled.", "At a charge of +2, it has 6 O at 1.93 to 2.34 Å and 1 Zn at 2.27 Å, and one Zn atom has moved 1.9 Å away from it. At a charge of 0, it has 4 O at 1.88 to 2.21 Å and 1 Zn at 2.13 Å, and one Zn atom has moved 0.8 Å away from it.", "No run was made at a negative charge, since the search stops where PBEsol shows no level of the defect's own for more electrons, so such a state isn't ruled out."]}, "run_times": {"this_property": ["Our DFT code, r²SCAN DFPT permittivity and Born charges with their ground state (8 atoms, 128 k-points, further k-points of its own for the field's response): 9 s on 4 vCPUs (AMD EPYC).", "Our DFT code, RPA@r²SCAN dielectric matrix at one q-point with its ground state (8 atoms, 2×2×2 k-mesh, 676 empty bands, 150 eV screening cutoff): 5 s on 4 vCPUs (AMD EPYC).", "Our DFT code, DD-RSH-CAM single point (8 atoms, 5×5×5 k-mesh): 5 s on 16 vCPUs (AMD EPYC).", "Our DFT code, DD-RSH-CAM's screened stand-in single point with band energies (8 atoms, 5×5×5 k-mesh, bands at 1 k-point): 15 s on 16 vCPUs (AMD EPYC).", "Our DFT code, r²SCAN single point (8 atoms, 128 k-points): 4 s on 4 vCPUs (AMD EPYC).", "Our DFT code, HSE06 single point with band energies (8 atoms, 5×5×5 k-mesh, bands at 1 k-point): 11 s on 16 vCPUs (AMD EPYC).", "Our DFT code, r²SCAN single point with band energies (8 atoms, 256 k-points, bands at 4 k-points): 3 s on 4 vCPUs (Intel Xeon 6975P-C).", "Our DFT code, r²SCAN DFPT Γ-point phonons, permittivity and Born charges with their ground state (8 atoms, 128 k-points, further k-points of its own for the field's response): 25 s on 4 vCPUs (Intel Xeon 6975P-C).", "pydefect, finite-size charge corrections, 13 runs: 2 to 4 s each on 4 vCPUs, summing to 36 s.", "Its runs, timed or not, include those on the perfect crystal, and the semilocal search for the defect's structures."]}}